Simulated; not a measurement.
{"formula": "Zr8Co3Pd", "space_group": "C222", "property": "electric field gradients and quadrupole couplings", "method": {"name": "r²SCAN", "program": "our DFT code", "known_error": "In our tests on 74 crystals, none a known magnet or with a U, 83 quadrupole couplings lay typically 10% from the measured ones, but small ones can be far off, and in four salts with nearly degenerate d orbitals Fe's Mössbauer splittings were mostly 1.6 to 3 times too large."}, "notes": ["The gradients are for atoms at rest. Vzz is the tensor's principal value of largest size. A coupling is the size of eQVzz/h, for the isotope's tabulated quadrupole moment Q (Stone, IAEA, INDC(NDS)-0833, 2021). A site's number counts its element's sites in the structure's order.", "The gradient at Pd is what is left of large parts that cancel. In our repeats of gradients over 0.3 × 10²¹ V/m² that passed our other checks, our DFT code's and VASP's sizes differed by over a quarter at 3 of 36 sites of Pd and 12 of 55 of Pt.", "The gradients are those of the magnetic state, whose order, uneven filling of the orbitals or slight distortion can give a site a gradient or an asymmetry that the structure's symmetry forbids. Where it makes a site's atoms differ, the largest is given. An NQR line leaves out the hyperfine field of that order, which would split it.", "The remaining notes are on the crystal's structure and ground state.", "r²SCAN puts the magnetic metals Cr, Fe and Co too low in energy beside many of their compounds, so one that has been made can seem unstable, most of all where that element is among its competing phases.", "r²SCAN can give a metal moments that are too large, or that the real one lacks, and can choose the wrong order."], "caution": "Some of these results are doubtful; see the notes after them.", "structure": {"cell": {"a": 5.519, "b": 9.029, "c": 9.131}, "sites": [["Zr", "4k", 0.25, 0.25, 0.5858], ["Zr", "4k", 0.25, 0.25, 0.9208], ["Zr", "8l", 0.2451, 0.4206, 0.2399], ["Co", "2a", 0, 0, 0], ["Co", "2b", 0, 0.5, 0], ["Co", "2c", 0.5, 0, 0.5], ["Pd", "2d", 0, 0, 0.5]], "relaxed_in": "r²SCAN", "starting_structure": "a calculated one, made by putting other elements into a structure from the Materials Project or the Crystallography Open Database and relaxing it with the learned potential PET-OMat"}, "values": {"sites": {"Zr1": {"Vzz_1e21_V_per_m2": -6.98, "asymmetry": 0.87, "isotope": "91Zr", "quadrupole_coupling_size_MHz": 29.7, "highest_NQR_line_MHz": 8.02}, "Zr2": {"Vzz_1e21_V_per_m2": 9.1, "asymmetry": 0.79, "isotope": "91Zr", "quadrupole_coupling_size_MHz": 38.7, "highest_NQR_line_MHz": 10.6}, "Zr3": {"Vzz_1e21_V_per_m2": 8.4, "asymmetry": 0.85, "isotope": "91Zr", "quadrupole_coupling_size_MHz": 35.7, "highest_NQR_line_MHz": 9.69}, "Co1": {"Vzz_1e21_V_per_m2": -2.58, "asymmetry": 0.43, "Vzz_axis": "along a (towards a neighbouring Co)", "isotope": "59Co", "quadrupole_coupling_size_MHz": 26.2, "highest_NQR_line_MHz": 5.51}, "Co2": {"Vzz_1e21_V_per_m2": -2.34, "asymmetry": 0.24, "Vzz_axis": "along a (towards a neighbouring Co)", "isotope": "59Co", "quadrupole_coupling_size_MHz": 23.7, "highest_NQR_line_MHz": 5.05}, "Co3": {"Vzz_1e21_V_per_m2": -3.05, "asymmetry": 0.79, "Vzz_axis": "along a (towards a neighbouring Pd)", "isotope": "59Co", "quadrupole_coupling_size_MHz": 31.0, "highest_NQR_line_MHz": 6.19}, "Pd": {"Vzz_1e21_V_per_m2": -7.63, "asymmetry": 0.59, "isotope": "105Pd", "quadrupole_coupling_size_MHz": 122, "highest_NQR_line_MHz": 34.5}}}, "ground_state": {"method": "r²SCAN", "program": "our DFT code", "energy_above_hull_meV_per_atom": 53, "magnetic_order": "antiferromagnetic", "kind_of_order_is_decided_in_this_method": false}, "notes_on_the_results": {"notes": ["By Löwdin's projections, Co1's d orbitals hold 7.88 electrons, and dxy + dx²−y² − (dxz + dyz)/2 − dz² is +0.03, with z along the axis of Vzz; Co2's d orbitals hold 7.88 electrons, and dxy + dx²−y² − (dxz + dyz)/2 − dz² is +0.03, with z along the axis of Vzz; Co3's d orbitals hold 7.85 electrons, and dxy + dx²−y² − (dxz + dyz)/2 − dz² is −0.05, with z along the axis of Vzz. These counts move charge from anions to cations, so they compare only between sites with like neighbours, and to about 0.03 electron. A positive imbalance makes Vzz more positive, but uneven p orbitals, which aren't counted, often outweigh it.", "At Zr1, Zr2, Zr3 and Pd, a coarser mesh of k-points may change the gradient by up to a quarter, or by 0.04 × 10²¹ V/m² where it is small.", "Where the asymmetry is near 1, Vzz's sign and axis say little.", "The remaining notes are on the crystal's structure and ground state.", "The magnetic order is undecided, since the lowest states are too close to rank with confidence."]}, "run_times": {"this_property": ["Our DFT code, r²SCAN single point with electric field gradients, 2 runs (24 atoms, spin-polarised): 8.0 min (192 k-points) and 8.4 min (400 k-points) on 16 vCPUs (AMD EPYC).", "Our DFT code, r²SCAN single point (24 atoms, 192 k-points, spin-polarised): 8.2 min on 16 vCPUs (AMD EPYC).", "Together these used 6.5 vCPU-hours."]}}